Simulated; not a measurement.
{"formula": "K2NiSb2", "space_group": "Cmcm", "property": "refractive index and optical absorption", "method": {"name": "r²SCAN+rVV10 by independent particles, moved to HSE06's gap, without excitons, local fields, phonons or spin–orbit coupling", "program": "dft"}, "notes": ["The onsets share the error of HSE06's gap. In our tests on eight compounds of Cr, Fe, Co or Ni without moments, HSE06's gap was always wider than the measured one, by 0.5 to 2.3 eV, about as much as it lay above plain r²SCAN's.", "Coordinates of k are in the reciprocal axes of the conventional cell.", "The remaining notes are on the crystal's structure and ground state.", "Without spin–orbit coupling, a narrow gap in r²SCAN+rVV10 of a compound of Sb, Te, Hg or Tl can be too wide as well as too narrow."], "caution": "Some of these results are doubtful; see the notes after them.", "structure": {"cell": {"a": 7.091, "b": 13.982, "c": 6.12}, "sites": [["K", "4c", 0, 0.1979, 0.25], ["K", "4c", 0, 0.6064, 0.25], ["Ni", "4a", 0, 0, 0], ["Sb", "8g", 0.1978, 0.8982, 0.25]], "relaxed_in": "r²SCAN+rVV10", "starting_structure": "a calculated one from the Alexandria database"}, "values": {"refractive_index_at_long_wavelengths": 3.07, "electronic_permittivity": 9.51, "refractive_index_at_589_nm": 3.33, "refractive_index_at_589_nm_by_polarisation": {"along a": 2.33, "along b": 3.27, "along c": 4.38}, "birefringence_at_long_wavelengths": 0.678, "birefringence_at_589_nm": 2.05, "abbe_number": null, "onset_of_direct_absorption_at_1_per_μm_eV": 1.58, "onset_above_band_gap_eV": 0.47, "onset_of_direct_absorption_at_10_per_μm_eV": 1.63, "direct_absorption_at_589_nm_per_μm": 28, "efficiency_of_an_ideal_solar_cell_0.5_μm_thick_by_direct_absorption_percent": 20.4}, "ground_state": {"method": "r²SCAN+rVV10", "program": "dft", "energy_above_hull_meV_per_atom": 34, "magnetic_order": "none"}, "notes_on_the_results": {"notes": ["The shift to HSE06's gap, of 1.02 eV, is probably set by d or f levels. It would then be false for the other transitions, and this spectrum far from the real one.", "Every transition is moved up by 1.02 eV, which makes the least direct gap 1.21 eV, as in HSE06. The band gap in HSE06 is 1.11 eV, and without phonons nothing is absorbed between the two.", "The transition across r²SCAN+rVV10's least direct gap, at a point near k = (0.49, 0, 0), is forbidden or nearly so: its Kane energy 2|p|²/m is under 0.01 eV. The first transition at that point whose mean Kane energy is 1 eV or more lies 0.41 eV higher.", "Direct absorption that is under 1 per μm, but can still matter in a thick piece, begins at the least direct gap of 1.21 eV.", "Some polarisation reaches 1 per μm at 1.57 eV, and at 1.68 eV all of them do, a spread of 0.11 eV. By axis, it is first reached at 1.57 eV along a, 1.68 eV along b and 1.63 eV along c.", "Up to 8 eV, the mean ε₂, smoothed by 0.1 eV, has 5 peaks, of which the lowest in energy and the most prominent are 9.7 at 1.8 eV, 11 at 2.4 eV, 10 at 3.6 eV and 5.9 at 5.7 eV.", "Light of 589 nm lies above the direct gap, so the index there is the real part of a complex one, which we haven't tested and which can change fast with the wavelength. The mean index doesn't rise from 656 nm to 486, where it is 3.69 and 2.87, so it has no Abbe number.", "The mean indices, the absorption, its onsets and the efficiency are from n and k averaged over the three principal polarisations, whose permittivities are the eigenvalues of the complex tensor. The electronic permittivity is the mean of those eigenvalues in the static limit, and so needn't be the mean index squared. At 589 nm the three polarisations have indices of 2.33, 3.27 and 4.38, and coefficients 4πk/λ of 49, 18 and 16 per μm. Where the polarisations differ much, a real film or powder can be far from their mean, depending on its grains' size and orientation. Strong transitions at lower photon energies push at least one polarisation's ε₁ near or below zero there. Local fields and those transitions' lifetimes would move and weaken that resonance, so the values at this wavelength are only rough.", "Sunlight (AM1.5G) offers 43.9 mA/cm² above the band gap of 1.11 eV, of which a film 500 nm thick on a mirror, with no reflection at its front, absorbs 27.4 by direct transitions. With only the radiative loss of a perfect absorber with that gap, a film's efficiency would be 20.4%. That is as uncertain as the absorption near the edge.", "The shift exceeds the gap that it corrects, so the strength of the absorption near the edge is uncertain. If p, d or f levels of Sb form a band edge, spin–orbit coupling mixes them, which can brighten a weak or forbidden transition, though not one that parity forbids, and can shrink the spread between polarisations."], "on_the_method": {"known_error": "In our test on pyrite, in which so large a shift was set by d levels, this method put the edge of absorption over 1 eV too high."}}, "run_times": {"this_property": ["HSE06 single point with band energies (10 atoms, 48 k-points, bands at 4 k-points): 12 s on 16 vCPUs (AMD EPYC).", "r²SCAN+rVV10 single point with independent-particle optics (10 atoms, 120 k-points, 60-point k-mesh for the optics, 130 bands, k·p interpolation between the k-points): 2.1 min on 4 vCPUs (Intel Xeon).", "r²SCAN+rVV10 single point with independent-particle optics (10 atoms, 120 k-points, 1 k-point for the optics, 24 empty bands): 66 s on 4 vCPUs (Intel Xeon).", "Together these used 16 vCPU-minutes."]}}